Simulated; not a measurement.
{"series": "In on Si in SiGe", "what_changes": "the dopant's concentration, and with it the shape of its ordered array", "about": "These values are gathered from the members' own records, and the series may have further members that aren't given here. A pair of members is compared in the methods that have both. The methods disagree on it if two put it in opposite orders, each by more than any stated margin, and it's otherwise too close to tell if one is within that margin. Signs are counted likewise. A percentage is null where the mean size is within the margin. Agreement between methods doesn't show that they're right.", "quantities": [{"quantity": "free electrons for each dopant, with holes negative", "methods_and_checks": ["Plane-wave PAW calculations in VASP 6.6.1 (our patched build) of ordered supercells with the undoped lattice, on r²SCAN's structures (with rVV10 in a layered host), with no spin–orbit coupling. Our own script unfolds their bands onto the host's."], "members": [{"member": "0.926% of the Si sites (2.2×10²⁰ cm⁻³)", "r²SCAN": -1.0, "TASK": -1.0, "LAK": -1.0}, {"member": "1.56% of the Si sites (3.7×10²⁰ cm⁻³)", "r²SCAN": -1.0, "TASK": -1.0, "LAK": -1.0}, {"member": "3.12% of the Si sites (7.3×10²⁰ cm⁻³)", "HSE06": -1.0, "r²SCAN": -1.0, "TASK": -1.0, "LAK": -1.0}, {"member": "3.7% of the Si sites (8.7×10²⁰ cm⁻³)", "note": "In HSE06, r²SCAN, TASK and LAK its effect on the Fermi level is uncertain. In LAK it mixes so much with the band that its mass is rough.", "HSE06": -1.0, "r²SCAN": -1.0, "TASK": -1.0, "LAK": -1.0}, {"member": "6.25% of the Si sites (1.5×10²¹ cm⁻³)", "note": "In HSE06, r²SCAN, TASK and LAK it mixes so much with the band that its mass is rough.", "HSE06": -1.0, "r²SCAN": -1.0, "TASK": -1.0, "LAK": -1.0}], "agreement": {"margin": 0.15, "all methods": {"on_each_member's_sign": {"agree": 5, "disagree": 0}, "on_each_pair's_order": {"agree": 0, "disagree": 0, "too_close_to_tell": 10}}, "TASK against r²SCAN": {"on_each_member's_sign": {"agree": 5, "disagree": 0}, "on_each_pair's_order": {"agree": 0, "disagree": 0, "too_close_to_tell": 10}, "mean_difference": 0.0, "mean_absolute_difference_as_percent_of_the_mean_size": 0.0, "mean_absolute_difference_in_changes_between_members_as_percent_of_their_mean_size": null}, "LAK against r²SCAN": {"on_each_member's_sign": {"agree": 5, "disagree": 0}, "on_each_pair's_order": {"agree": 0, "disagree": 0, "too_close_to_tell": 10}, "mean_difference": 0.0, "mean_absolute_difference_as_percent_of_the_mean_size": 0.0, "mean_absolute_difference_in_changes_between_members_as_percent_of_their_mean_size": null}, "HSE06 against r²SCAN": {"on_each_member's_sign": {"agree": 3, "disagree": 0}, "on_each_pair's_order": {"agree": 0, "disagree": 0, "too_close_to_tell": 3}, "mean_difference": 0.0, "mean_absolute_difference_as_percent_of_the_mean_size": 0.0, "mean_absolute_difference_in_changes_between_members_as_percent_of_their_mean_size": null}}}, {"quantity": "the change in the gap between the host's band edges, at the undoped lattice, in eV", "methods_and_checks": ["Plane-wave PAW calculations in VASP 6.6.1 (our patched build) of ordered supercells with the undoped lattice, on r²SCAN's structures (with rVV10 in a layered host), with no spin–orbit coupling. Our own script unfolds their bands onto the host's. None of these functionals has the carriers' dynamical screening, which narrows a real doped crystal's gap, and only the hybrid has part of their exchange. The gap's narrowing by carriers missed our check: for Si in β-Ga₂O₃ and Zn in GaAs, HSE06 gave only about 12% of that inferred from measurements, and the meta-GGAs about 5%. For 11 isovalent dopants in tetrahedral hosts and In₂O₃, HSE06's change of gap, with the lattice free, always had the measured sign, and a median error of 0.02 eV, or 18% (15 to 34% in the meta-GGAs). It missed our check on the differences between one host's dopants. The array's shape matters. For 147 dopants in two shapes of cell, scaled to one concentration, r²SCAN's change of gap differed by a median of 0.012 eV (28% of it), and for one in ten by over 0.04 eV, or more than its own size. The edges are the host's own, at Γ and at 0.83 of the way from Γ to X, and each is the mean of any states that the dopant splits, at one k-point of the cell. Its own states, a split-off one or another valley may lie further into the gap."], "members": [{"member": "0.926% of the Si sites (2.2×10²⁰ cm⁻³)", "r²SCAN": -0.047, "TASK": -0.052, "LAK": -0.061}, {"member": "1.56% of the Si sites (3.7×10²⁰ cm⁻³)", "r²SCAN": -0.085, "TASK": -0.092, "LAK": -0.106}, {"member": "3.12% of the Si sites (7.3×10²⁰ cm⁻³)", "HSE06": -0.141, "r²SCAN": -0.113, "TASK": -0.124, "LAK": -0.14}, {"member": "3.7% of the Si sites (8.7×10²⁰ cm⁻³)", "note": "In HSE06, r²SCAN, TASK and LAK its effect on the Fermi level is uncertain. In LAK it mixes so much with the band that its mass is rough.", "HSE06": -0.238, "r²SCAN": -0.188, "TASK": -0.201, "LAK": -0.225}, {"member": "6.25% of the Si sites (1.5×10²¹ cm⁻³)", "note": "In HSE06, r²SCAN, TASK and LAK it mixes so much with the band that its mass is rough.", "HSE06": -0.193, "r²SCAN": -0.161, "TASK": -0.18, "LAK": -0.199}], "agreement": {"margin": 0.01, "all methods": {"on_each_member's_sign": {"agree": 5, "disagree": 0}, "on_each_pair's_order": {"agree": 10, "disagree": 0}}, "TASK against r²SCAN": {"on_each_member's_sign": {"agree": 5, "disagree": 0}, "on_each_pair's_order": {"agree": 10, "disagree": 0}, "mean_difference": -0.011, "mean_absolute_difference_as_percent_of_the_mean_size": 9.3, "mean_absolute_difference_in_changes_between_members_as_percent_of_their_mean_size": 9.5}, "LAK against r²SCAN": {"on_each_member's_sign": {"agree": 5, "disagree": 0}, "on_each_pair's_order": {"agree": 10, "disagree": 0}, "mean_difference": -0.0274, "mean_absolute_difference_as_percent_of_the_mean_size": 23.1, "mean_absolute_difference_in_changes_between_members_as_percent_of_their_mean_size": 17.9}, "HSE06 against r²SCAN": {"on_each_member's_sign": {"agree": 3, "disagree": 0}, "on_each_pair's_order": {"agree": 3, "disagree": 0}, "mean_difference": -0.0367, "mean_absolute_difference_as_percent_of_the_mean_size": 23.8, "mean_absolute_difference_in_changes_between_members_as_percent_of_their_mean_size": 29.3}}}, {"quantity": "the change in the gap once the lattice is free, in eV", "methods_and_checks": ["Plane-wave PAW calculations in VASP 6.6.1 (our patched build) of ordered supercells with the undoped lattice, on r²SCAN's structures (with rVV10 in a layered host), with no spin–orbit coupling. Our own script unfolds their bands onto the host's. None of these functionals has the carriers' dynamical screening, which narrows a real doped crystal's gap, and only the hybrid has part of their exchange. The gap's narrowing by carriers missed our check: for Si in β-Ga₂O₃ and Zn in GaAs, HSE06 gave only about 12% of that inferred from measurements, and the meta-GGAs about 5%. For 11 isovalent dopants in tetrahedral hosts and In₂O₃, HSE06's change of gap, with the lattice free, always had the measured sign, and a median error of 0.02 eV, or 18% (15 to 34% in the meta-GGAs). It missed our check on the differences between one host's dopants. The array's shape matters. For 147 dopants in two shapes of cell, scaled to one concentration, r²SCAN's change of gap differed by a median of 0.012 eV (28% of it), and for one in ten by over 0.04 eV, or more than its own size. The edges are the host's own, at Γ and at 0.83 of the way from Γ to X, and each is the mean of any states that the dopant splits, at one k-point of the cell. Its own states, a split-off one or another valley may lie further into the gap. To that is added the undoped host's change of gap, in r²SCAN, under the strain that would free the doped cell."], "members": [{"member": "0.926% of the Si sites (2.2×10²⁰ cm⁻³)", "r²SCAN": -0.043, "TASK": -0.048, "LAK": -0.058}, {"member": "1.56% of the Si sites (3.7×10²⁰ cm⁻³)", "r²SCAN": -0.079, "TASK": -0.085, "LAK": -0.099}, {"member": "3.12% of the Si sites (7.3×10²⁰ cm⁻³)", "HSE06": -0.128, "r²SCAN": -0.1, "TASK": -0.11, "LAK": -0.126}, {"member": "3.7% of the Si sites (8.7×10²⁰ cm⁻³)", "note": "In HSE06, r²SCAN, TASK and LAK its effect on the Fermi level is uncertain. In LAK it mixes so much with the band that its mass is rough.", "HSE06": -0.221, "r²SCAN": -0.172, "TASK": -0.185, "LAK": -0.208}, {"member": "6.25% of the Si sites (1.5×10²¹ cm⁻³)", "note": "In HSE06, r²SCAN, TASK and LAK it mixes so much with the band that its mass is rough.", "HSE06": -0.166, "r²SCAN": -0.134, "TASK": -0.153, "LAK": -0.172}], "agreement": {"margin": 0.01, "all methods": {"on_each_member's_sign": {"agree": 5, "disagree": 0}, "on_each_pair's_order": {"agree": 10, "disagree": 0}}, "TASK against r²SCAN": {"on_each_member's_sign": {"agree": 5, "disagree": 0}, "on_each_pair's_order": {"agree": 10, "disagree": 0}, "mean_difference": -0.0106, "mean_absolute_difference_as_percent_of_the_mean_size": 10.0, "mean_absolute_difference_in_changes_between_members_as_percent_of_their_mean_size": 11.2}, "LAK against r²SCAN": {"on_each_member's_sign": {"agree": 5, "disagree": 0}, "on_each_pair's_order": {"agree": 10, "disagree": 0}, "mean_difference": -0.027, "mean_absolute_difference_as_percent_of_the_mean_size": 25.6, "mean_absolute_difference_in_changes_between_members_as_percent_of_their_mean_size": 19.8}, "HSE06 against r²SCAN": {"on_each_member's_sign": {"agree": 3, "disagree": 0}, "on_each_pair's_order": {"agree": 3, "disagree": 0}, "mean_difference": -0.0363, "mean_absolute_difference_as_percent_of_the_mean_size": 26.8, "mean_absolute_difference_in_changes_between_members_as_percent_of_their_mean_size": 29.2}}}, {"quantity": "the Fermi level's depth into the valence band, in eV", "methods_and_checks": ["Plane-wave PAW calculations in VASP 6.6.1 (our patched build) of ordered supercells with the undoped lattice, on r²SCAN's structures (with rVV10 in a layered host), with no spin–orbit coupling. Our own script unfolds their bands onto the host's. The rise of the absorption edge, or of the Fermi level over the valence edge, missed our check: for 10 donors in oxides and GaN, HSE06's was always above the measured one, by a median of 0.24 eV, or 82%, and the meta-GGAs' by 0.23 to 0.29 eV. It had the right order in 39 of the 41 pairs of one lab's samples that differ by over 0.05 eV. Between two shapes of cell, for 120 donors and acceptors in r²SCAN, the dopant's effect on the Fermi level differed by a median of 0.006 eV (2% of its depth), and for one in ten by over 0.04 eV (9%). Its effect on the mass differed by under 4% of the mass for nine in ten."], "members": [{"member": "0.926% of the Si sites (2.2×10²⁰ cm⁻³)", "r²SCAN": 0.125, "TASK": 0.14, "LAK": 0.117}, {"member": "1.56% of the Si sites (3.7×10²⁰ cm⁻³)", "r²SCAN": 0.181, "TASK": 0.201, "LAK": 0.172}, {"member": "3.12% of the Si sites (7.3×10²⁰ cm⁻³)", "HSE06": 0.27, "r²SCAN": 0.272, "TASK": 0.3, "LAK": 0.257}, {"member": "3.7% of the Si sites (8.7×10²⁰ cm⁻³)", "note": "In HSE06, r²SCAN, TASK and LAK its effect on the Fermi level is uncertain. In LAK it mixes so much with the band that its mass is rough.", "HSE06": 0.331, "r²SCAN": 0.323, "TASK": 0.353, "LAK": 0.31}, {"member": "6.25% of the Si sites (1.5×10²¹ cm⁻³)", "note": "In HSE06, r²SCAN, TASK and LAK it mixes so much with the band that its mass is rough.", "HSE06": 0.397, "r²SCAN": 0.401, "TASK": 0.44, "LAK": 0.381}], "agreement": {"margin": 0.03, "all methods": {"on_each_member's_sign": {"agree": 5, "disagree": 0}, "on_each_pair's_order": {"agree": 10, "disagree": 0}}, "TASK against r²SCAN": {"on_each_member's_sign": {"agree": 5, "disagree": 0}, "on_each_pair's_order": {"agree": 10, "disagree": 0}, "mean_difference": 0.0264, "mean_absolute_difference_as_percent_of_the_mean_size": 10.1, "mean_absolute_difference_in_changes_between_members_as_percent_of_their_mean_size": 8.4}, "LAK against r²SCAN": {"on_each_member's_sign": {"agree": 5, "disagree": 0}, "on_each_pair's_order": {"agree": 10, "disagree": 0}, "mean_difference": -0.013, "mean_absolute_difference_as_percent_of_the_mean_size": 5.0, "mean_absolute_difference_in_changes_between_members_as_percent_of_their_mean_size": 4.3}, "HSE06 against r²SCAN": {"on_each_member's_sign": {"agree": 3, "disagree": 0}, "on_each_pair's_order": {"agree": 3, "disagree": 0}, "mean_difference": 0.000667, "mean_absolute_difference_as_percent_of_the_mean_size": 1.4, "mean_absolute_difference_in_changes_between_members_as_percent_of_their_mean_size": 9.3}}}, {"quantity": "the holes' optical mass, in free electron masses", "methods_and_checks": ["Plane-wave PAW calculations in VASP 6.6.1 (our patched build) of ordered supercells with the undoped lattice, on r²SCAN's structures (with rVV10 in a layered host), with no spin–orbit coupling. Our own script unfolds their bands onto the host's. The masses missed our check against measured plasma energies: for 10 pairs of host and dopant, HSE06's median error was 32%, and the meta-GGAs' 19 to 34%. In HSE06, Mo in In₂O₃ got no mass, and counts as a miss. P in Ge was within 1%, Sn in In₂O₃ about 10% too light, C in GaAs 45% too heavy, and Nb in SrTiO₃ 65% too light. Two labs' masses for Al in ZnO themselves differ by a factor of 1.8. Between two shapes of cell, for 120 donors and acceptors in r²SCAN, the dopant's effect on the Fermi level differed by a median of 0.006 eV (2% of its depth), and for one in ten by over 0.04 eV (9%). Its effect on the mass differed by under 4% of the mass for nine in ten."], "members": [{"member": "0.926% of the Si sites (2.2×10²⁰ cm⁻³)", "r²SCAN": 0.293, "TASK": 0.269, "LAK": 0.32}, {"member": "1.56% of the Si sites (3.7×10²⁰ cm⁻³)", "r²SCAN": 0.312, "TASK": 0.287, "LAK": 0.34}, {"member": "3.12% of the Si sites (7.3×10²⁰ cm⁻³)", "HSE06": 0.323, "r²SCAN": 0.321, "TASK": 0.298, "LAK": 0.342}, {"member": "3.7% of the Si sites (8.7×10²⁰ cm⁻³)", "note": "In HSE06, r²SCAN, TASK and LAK its effect on the Fermi level is uncertain. In LAK it mixes so much with the band that its mass is rough.", "HSE06": 0.328, "r²SCAN": 0.328, "TASK": 0.307, "LAK": 0.35}, {"member": "6.25% of the Si sites (1.5×10²¹ cm⁻³)", "note": "In HSE06, r²SCAN, TASK and LAK it mixes so much with the band that its mass is rough.", "HSE06": 0.349, "r²SCAN": 0.352, "TASK": 0.327, "LAK": 0.371}], "agreement": {"margin": 0.03, "all methods": {"on_each_member's_sign": {"agree": 5, "disagree": 0}, "on_each_pair's_order": {"agree": 2, "disagree": 0, "too_close_to_tell": 8}}, "TASK against r²SCAN": {"on_each_member's_sign": {"agree": 5, "disagree": 0}, "on_each_pair's_order": {"agree": 3, "disagree": 0, "too_close_to_tell": 7}, "mean_difference": -0.0236, "mean_absolute_difference_as_percent_of_the_mean_size": 7.3, "mean_absolute_difference_in_changes_between_members_as_percent_of_their_mean_size": null}, "LAK against r²SCAN": {"on_each_member's_sign": {"agree": 5, "disagree": 0}, "on_each_pair's_order": {"agree": 2, "disagree": 0, "too_close_to_tell": 8}, "mean_difference": 0.0234, "mean_absolute_difference_as_percent_of_the_mean_size": 7.3, "mean_absolute_difference_in_changes_between_members_as_percent_of_their_mean_size": null}, "HSE06 against r²SCAN": {"on_each_member's_sign": {"agree": 3, "disagree": 0}, "on_each_pair's_order": {"agree": 0, "disagree": 0, "too_close_to_tell": 3}, "mean_difference": -0.000333, "mean_absolute_difference_as_percent_of_the_mean_size": 0.5, "mean_absolute_difference_in_changes_between_members_as_percent_of_their_mean_size": null}}}, {"quantity": "the holes' optical mass over that of the undoped host's rigid bands with as many, less one, in %", "methods_and_checks": ["Plane-wave PAW calculations in VASP 6.6.1 (our patched build) of ordered supercells with the undoped lattice, on r²SCAN's structures (with rVV10 in a layered host), with no spin–orbit coupling. Our own script unfolds their bands onto the host's. Between two shapes of cell, for 120 donors and acceptors in r²SCAN, the dopant's effect on the Fermi level differed by a median of 0.006 eV (2% of its depth), and for one in ten by over 0.04 eV (9%). Its effect on the mass differed by under 4% of the mass for nine in ten."], "members": [{"member": "0.926% of the Si sites (2.2×10²⁰ cm⁻³)", "r²SCAN": 5.0, "TASK": 5.0, "LAK": 8.0}, {"member": "1.56% of the Si sites (3.7×10²⁰ cm⁻³)", "r²SCAN": 7.0, "TASK": 7.0, "LAK": 11.0}, {"member": "3.12% of the Si sites (7.3×10²⁰ cm⁻³)", "HSE06": 2.0, "r²SCAN": 3.0, "TASK": 3.0, "LAK": 4.0}, {"member": "3.7% of the Si sites (8.7×10²⁰ cm⁻³)", "note": "In HSE06, r²SCAN, TASK and LAK its effect on the Fermi level is uncertain. In LAK it mixes so much with the band that its mass is rough.", "HSE06": 1.0, "r²SCAN": 3.0, "TASK": 4.0, "LAK": 4.0}, {"member": "6.25% of the Si sites (1.5×10²¹ cm⁻³)", "note": "In HSE06, r²SCAN, TASK and LAK it mixes so much with the band that its mass is rough.", "HSE06": 1.0, "r²SCAN": 3.0, "TASK": 3.0, "LAK": 3.0}], "agreement": {"margin": 8.0, "all methods": {"on_each_member's_sign": {"agree": 0, "disagree": 0, "too_close_to_tell": 5}, "on_each_pair's_order": {"agree": 0, "disagree": 0, "too_close_to_tell": 10}}, "TASK against r²SCAN": {"on_each_member's_sign": {"agree": 0, "disagree": 0, "too_close_to_tell": 5}, "on_each_pair's_order": {"agree": 0, "disagree": 0, "too_close_to_tell": 10}, "mean_difference": 0.2, "mean_absolute_difference_as_percent_of_the_mean_size": null, "mean_absolute_difference_in_changes_between_members_as_percent_of_their_mean_size": null}, "LAK against r²SCAN": {"on_each_member's_sign": {"agree": 0, "disagree": 0, "too_close_to_tell": 5}, "on_each_pair's_order": {"agree": 0, "disagree": 0, "too_close_to_tell": 10}, "mean_difference": 1.8, "mean_absolute_difference_as_percent_of_the_mean_size": null, "mean_absolute_difference_in_changes_between_members_as_percent_of_their_mean_size": null}, "HSE06 against r²SCAN": {"on_each_member's_sign": {"agree": 0, "disagree": 0, "too_close_to_tell": 3}, "on_each_pair's_order": {"agree": 0, "disagree": 0, "too_close_to_tell": 3}, "mean_difference": -1.67, "mean_absolute_difference_as_percent_of_the_mean_size": null, "mean_absolute_difference_in_changes_between_members_as_percent_of_their_mean_size": null}}}, {"quantity": "the lattice's mean linear strain over the dopants' density, in Å³", "methods_and_checks": ["r²SCAN in VASP 6.6.1 (our patched build): the stress of an ordered supercell, relaxed at the undoped lattice, over the host's stiffness. Against measured lattices, for 17 dopants in Si, Ge, diamond, GaAs, GaSb and two oxides, the median error in the strain over the dopants' density was 0.25 Å³, or 9%, with every sign right, which passed our check. In those oxides, Nb's in SrTiO₃ was 1% too large, and Sn's in In₂O₃ 37% too small. It has no layered host."], "members": [{"member": "0.926% of the Si sites (2.2×10²⁰ cm⁻³)", "r²SCAN": 3.93}, {"member": "1.56% of the Si sites (3.7×10²⁰ cm⁻³)", "r²SCAN": 4.04}, {"member": "3.12% of the Si sites (7.3×10²⁰ cm⁻³)", "r²SCAN": 4.03}, {"member": "3.7% of the Si sites (8.7×10²⁰ cm⁻³)", "note": "In HSE06, r²SCAN, TASK and LAK its effect on the Fermi level is uncertain. In LAK it mixes so much with the band that its mass is rough.", "r²SCAN": 4.09}, {"member": "6.25% of the Si sites (1.5×10²¹ cm⁻³)", "note": "In HSE06, r²SCAN, TASK and LAK it mixes so much with the band that its mass is rough.", "r²SCAN": 3.94}]}]}